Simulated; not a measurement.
{"formula": "Na2AcNpO6", "space_group": "P2_1/c", "property": "refractive index and optical absorption", "method": {"name": "r²SCAN with spin–orbit coupling, by independent particles, with the shift that would give HSE06's gap without the coupling, and without excitons, local fields or phonons", "program": "dft", "known_error": "In our tests it missed 15 measured gaps of compounds of Tl, Pb or Bi by 0.4 eV on average, mostly too low, and eight refractive indices were 4% too high."}, "notes": ["Each transition is smeared by 0.1 eV, which limits how well an onset is placed.", "The remaining notes are on the crystal's structure and ground state.", "Where empty 5f levels set the gap, that in r²SCAN can be far narrower than a hybrid functional's, and we haven't tested it against measurement.", "With spin–orbit coupling a gap in r²SCAN is usually too narrow, so it needn't be nearer the real one than the gap without."], "caution": "Some of these results are doubtful; see the notes after them.", "values": {"refractive_index_at_long_wavelengths": 2.01, "electronic_permittivity": 4.03, "refractive_index_at_589_nm": 2.08, "refractive_index_at_589_nm_by_polarisation": {"at 18° from c": 2.08, "at 16° from a": 2.08, "along b": 2.09}, "birefringence_at_long_wavelengths": 0.013, "birefringence_at_589_nm": 0.013, "abbe_number": null, "onset_of_direct_absorption_at_1_per_μm_eV": 2.78, "onset_above_band_gap_eV": 0.13, "onset_of_direct_absorption_at_10_per_μm_eV": 4.13, "direct_absorption_at_589_nm_per_μm": 0, "efficiency_of_an_ideal_solar_cell_0.5_μm_thick_by_direct_absorption_percent": 7.1}, "structure": {"cell": {"a": 5.83, "b": 6.105, "c": 10.24, "beta": 124.34}, "sites": [["Na", "4e", 0.2332, 0.0379, 0.7338], ["Ac", "2a", 0, 0, 0], ["Np", "2d", 0.5, 0, 0.5], ["O", "4e", 0.1635, 0.1573, 0.4571], ["O", "4e", 0.2684, 0.7235, 0.419], ["O", "4e", 0.3939, 0.079, 0.2796]], "relaxed_in": "r²SCAN", "starting_structure": "a calculated one from the Alexandria database"}, "ground_state": {"method": "r²SCAN", "program": "dft", "energy_above_hull_meV_per_atom": 47, "magnetic_order": "none"}, "notes_on_the_results": {"notes": ["Every transition is moved up by 1.73 eV, which without the coupling would make the least direct gap 3.12 eV, as in HSE06. The coupling narrows r²SCAN's least direct gap by 0.43 eV, to 0.96 eV, which the shift makes 2.69 eV. It narrows r²SCAN's band gap by 0.47 eV, and the same change turns the 3.12 eV in HSE06 into 2.65 eV.", "The polarisations' onsets lie close together: their spread, from where one reaches 1 per μm to where all do, is 0.02 eV.", "Up to 10 eV, the mean ε₂, smoothed by 0.1 eV, has 5 peaks, of which the lowest in energy and the most prominent are 0.65 at 3.7 eV, 4.9 at 4.9 eV, 6.0 at 7.5 eV and 3.8 at 8.9 eV.", "The mean index rises by 0.0773 from 656 to 486 nm, for an Abbe number of 14.0, which doesn't count, since the crystal absorbs at or near those wavelengths.", "Sunlight (AM1.5G) offers 4.5 mA/cm² above the band gap of 2.65 eV, of which a film 500 nm thick on a mirror, with no reflection at its front, absorbs 3.3. With only the radiative loss of a perfect absorber with that gap, a film's efficiency would be 7.1%. That is as uncertain as the absorption near the edge.", "Without the coupling, by the same functional and shift, absorption would reach 1 per μm at 3.99 eV, which is 0.87 eV above its band gap of 3.12 eV; the spread between polarisations would be 0.84 eV; the index at 589 nm would be 2.08; the Abbe number would be 18.9; a film's efficiency would be 1.7%.", "With an empty 5f shell, the real absorption can begin far under HSE06's gap. UO₃'s begins about 1 eV under it (Wei et al., Chem. Sci. 16, 6744, 2025), and uranyl salts absorb from 2.5 eV (Skrodzki et al., Sci. Rep. 8, 11629, 2018), though our HSE06 gives UO₂F₂ a gap of 5.0 eV. The shift exceeds the unshifted direct gap with the coupling, so the strength of the absorption near the edge is uncertain. r²SCAN misplaces the f levels of Np, so the transitions from or to them are unreliable."]}, "run_times": {"this_property": ["r²SCAN single point (20 atoms, 36 k-points): 18 s on 4 vCPUs (Intel Xeon).", "HSE06 single point with band energies (20 atoms, 60 k-points, bands at 7 k-points): 4.1 min on 32 vCPUs (AMD EPYC).", "r²SCAN+SOC single point with band energies (20 atoms, 36 k-points, with a search for the band edges over many further k-points): 16 min on 16 vCPUs (Intel Xeon).", "r²SCAN+SOC single point with independent-particle optics (20 atoms, 96 k-points, 768-point k-mesh for the optics, 224 empty bands): 82 min on 32 vCPUs (Intel Xeon).", "r²SCAN single point with independent-particle optics (20 atoms, 96 k-points, 768-point k-mesh for the optics, 112 empty bands): 4.9 min on 16 vCPUs (Intel Xeon).", "r²SCAN single point with independent-particle optics (20 atoms, 60 k-points, 112 empty bands, k·p interpolation between the k-points): 13 min on 4 vCPUs (Intel Xeon).", "Together these used 52 vCPU-hours."]}}